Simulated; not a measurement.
{"formula": "Ba3InB9O18", "space_group": "P6_3/m", "property": "refractive index and optical absorption", "method": {"name": "r²SCAN by independent particles, moved to HSE06's gap, without excitons, local fields, phonons or spin–orbit coupling", "program": "dft", "known_error": "In our tests on 54 crystals with direct gaps over 1.2 eV, it missed the refractive index measured below the gap by 3% on average, while Abbe numbers were about a quarter too high, and absorption near the edge was often only half the measured."}, "notes": ["The onsets share the error of HSE06's gap. In our tests on 19 crystals other than halides to which it gave over 6 eV, HSE06 missed the measured gap, mostly an edge of absorption, by 0.65 eV on average, and was usually too narrow.", "Coordinates of k are in the reciprocal axes of the conventional cell.", "The remaining notes are on the crystal's structure and ground state.", "The gap in r²SCAN is typically 20 to 30% too narrow, by our tests."], "values": {"refractive_index_at_long_wavelengths": 1.68, "electronic_permittivity": 2.81, "refractive_index_at_589_nm": 1.69, "refractive_index_at_589_nm_by_polarisation": {"across c": 1.72, "along c": 1.63}, "birefringence_at_long_wavelengths": 0.083, "birefringence_at_589_nm": 0.086, "abbe_number": 69, "onset_of_direct_absorption_at_1_per_μm_eV": 7.32, "onset_above_band_gap_eV": 0.53, "onset_of_direct_absorption_at_10_per_μm_eV": 7.99, "direct_absorption_at_589_nm_per_μm": 0, "efficiency_of_an_ideal_solar_cell_0.5_μm_thick_by_direct_absorption_percent": 0.0}, "structure": {"cell": {"a": 7.169, "c": 16.518}, "sites": [["Ba", "2a", 0, 0, 0.25], ["Ba", "4f", "1/3", "2/3", 0.1276], ["In", "2b", 0, 0, 0], ["B", "6h", 0.4945, 0.1153, 0.25], ["B", "12i", 0.1672, 0.446, 0.5788], ["O", "6h", 0.0839, 0.4155, 0.25], ["O", "6h", 0.4567, 0.2899, 0.25], ["O", "12i", 0.0067, 0.2438, 0.5796], ["O", "12i", 0.1208, 0.6147, 0.5783]], "relaxed_in": "r²SCAN", "starting_structure": "a calculated one from the Materials Project"}, "ground_state": {"method": "r²SCAN", "program": "dft", "energy_above_hull_meV_per_atom": 4, "magnetic_order": "none"}, "notes_on_the_results": {"notes": ["Every transition is moved up by 1.15 eV, which makes the least direct gap 7.16 eV, as in HSE06. The band gap in HSE06 is 6.79 eV, and without phonons nothing is absorbed between the two.", "The transition across r²SCAN's least direct gap, at a point near k = (0.06, 0, 0), is weak: its Kane energy 2|p|²/m is 0.06 eV, as a mean over polarisations (0.08 across c and 0.00 along c). That is summed over the 2 transitions within about 0.03 eV of the lowest. The first transition at that point whose mean Kane energy is 1 eV or more lies 0.19 eV higher.", "Some polarisation reaches 1 per μm at 7.31 eV, and at 7.67 eV all of them do, a spread of 0.37 eV. By axis, it is first reached at 7.31 eV across c and 7.67 eV along c.", "Up to 14 eV, the mean ε₂, smoothed, has peaks of 3.4 at 10.2 eV and 3.3 at 11.1 eV."]}, "run_times": {"this_property": ["HSE06 single point with band energies (62 atoms, 18 k-points, bands at 3 k-points): 45 s on 32 vCPUs (AMD EPYC).", "r²SCAN single point with independent-particle optics, 2 runs (62 atoms, 32 k-points): 20 s (1 k-point for the optics, 147 empty bands) and 24 min (207 empty bands) on 16 vCPUs (AMD EPYC).", "Together these used 6.8 vCPU-hours."]}}